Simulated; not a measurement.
{"material": "amorphous SiO₂/largely crystalline HfO₂ with an oxide layer of 50% Ag and 50% Dy", "family": "dipole layers between amorphous silica and largely crystalline hafnia", "design": {"dopant": "Ag", "codopant": "Dy", "share": 50}, "added_cations_1e14_per_cm2": {"Ag": 3.63, "Dy": 3.63}, "method": "Learned potentials made this structure. NEP89 quenched the two films, and PET-MAD relaxed them, and then, with every mass set to 25 u, melted the middle of the stack at 5000 K, held it at 3200 K for 4.5 ps, cooled it to 1400 K in 9 ps and then to 100 K, and relaxed it. r²SCAN in our DFT code at 500 eV (PAW, Γ point, dipole correction) then relaxed it for up to 12 steps, towards 0.12 eV/Å. Atoms tagged 0 stayed where the potentials put them, and those tagged 2 moved as one body. The undoped stacks' and crystalline oxides' values were calculated beforehand in our DFT code, with the same PAW files. A threshold shift is the vacuum step of a blank, which is the same stack with a layer of HfO₂, less this stack's. The learned potential is poor for open 4f shells, so it melted Y in place of Dy, and only the DFT relaxation tells the two apart. There Dy is trivalent, with its 4f electrons held in the core, so their levels are left out of the gap.", "check_against_measurements": "This method missed its check: for six elements, differences between mean shifts were 0.32 V off, where 0.25 was allowed and predicting no change gives 0.44. That supports a large change's direction, and not its size. The other quantities are unchecked. No measured shift was compared for Ag. Measured with Dy alone, in other stacks: about −0.25 V from a 1 nm cap, of which an unknown share reached the interface (Van Elshocht et al., Journal of Vacuum Science and Technology B 27, 209, 2009).", "limits": "There is no silicon channel, gate metal or fixed charge, and the layer was put at the interface by hand. The potentials have no explicit long-range electrostatics. PET-MAD's energies favour large dipoles more than r²SCAN's do, so it probably exaggerates differences between layers. The slab's free faces can set its gap. The melt's height is fixed by an assumed volume for each oxide, which the added thickness mostly repeats.", "note": "This is one small glass. Its step scatters from glass to glass by 0.6 to 1.2 V, depending on the layer, so only the mean of many is a prediction. A state's shares are as our DFT code divides it among the atoms, and another division would give other shares.", "caution": "Some of these results are doubtful; see the notes after them.", "zero_of_the_shifts": "The blank only adds HfO₂ to HfO₂, which should shift nothing, yet its vacuum step lies 0.26 ± 0.05 V from that of the stack with no layer, for an unknown cause. So the zero of these shifts is unsure by about that much, and those from the blank were mostly more negative than the measured ones.", "threshold_shift_of_all_cells_V": {"mean": -0.834, "standard_error": 0.084, "cells": 120, "mean_from_the_stack_with_no_layer": -0.566}, "r2SCAN": {"vacuum_step_hafnia_less_silica_eV": -1.313, "slab_gap_eV": 3.198, "highest_filled_state_shares": {"Si": 0.02, "O": 0.4, "Hf": 0.0, "Dy": 0.0, "Ag": 0.57}, "lowest_empty_state_shares": {"Si": 0.01, "O": 0.41, "Hf": 0.55, "Dy": 0.0, "Ag": 0.04}, "threshold_shift_V": -0.553, "largest_force_left_eV_per_angstrom": 0.079, "dopants": {"Ag": {"effective_coordination_number": 3.42, "oxygen_bond_angstrom": 2.295, "share_of_its_oxygens_on_Si": 0.79, "share_of_its_oxygens_on_Hf": 0.21}, "Dy": {"effective_coordination_number": 6.19, "oxygen_bond_angstrom": 2.302, "share_of_its_oxygens_on_Si": 0.33, "share_of_its_oxygens_on_Hf": 0.67}}, "Si_O_Si_bridges": 44, "oxygens_on_one_Si": 9, "O_O_bonds": 0}, "structure_from_the_learned_potentials": {"cell_angstrom": [10.5, 10.5, 29.0], "elements": "Si O O O O Si O Si O O O O O O O O Si O O O O Si Si O Si Si Si Si O O O O O O O O O Si O O O Si Si O O O Si O Si Si Si Si O O Si O O O O O O O Si Si O O Si Si O Si O O O O O O O Hf O O O O O O Hf Hf Hf Hf Hf Hf Hf O O Hf Hf Hf Hf Hf Hf Hf Hf Hf Hf O O O O O Hf O O O Hf O O Hf O O O O O O O O O O O O O Hf O O Hf O O O O O Hf O O O O O O Dy Dy O Ag O Dy O Ag O Dy O Ag O Ag O", "tags": "0000011001100101111111111000100010000001101111100111010010010100111111102211121211121211122221211111122122122111212211122212221222112222111221121111111111111111", "positions_angstrom": [[9.438, 1.567, 7.45], [3.667, 6.087, 7.609], [10.252, 8.343, 5.83], [7.912, 2.169, 7.603], [0.241, 3.894, 8.731], [0.965, 6.417, 12.132], [5.407, 0.845, 16.598], [0.986, 3.529, 7.358], [6.335, 0.138, 7.364], [6.774, 6.121, 12.12], [5.852, 9.878, 14.112], [3.45, 8.221, 9.133], [4.907, 9.695, 5.473], [8.487, 3.708, 12.977], [9.073, 8.654, 8.329], [4.795, 1.729, 13.906], [3.252, 5.544, 14.148], [6.131, 0.936, 11.86], [8.944, 4.387, 10.525], [2.223, 2.009, 13.361], [2.083, 5.694, 13.041], [6.313, 7.092, 10.942], [8.977, 1.863, 14.868], [0.863, 5.518, 10.761], [10.198, 5.011, 9.771], [6.342, 1.71, 7.72], [2.511, 9.424, 8.543], [1.383, 8.343, 6.033], [1.61, 7.929, 11.877], [2.467, 2.821, 7.48], [5.47, 8.047, 7.413], [5.261, 2.635, 6.904], [8.491, 1.931, 10.844], [9.355, 0.16, 6.669], [1.267, 4.969, 6.684], [10.402, 2.577, 6.594], [9.43, 6.233, 9.07], [3.481, 10.419, 5.884], [10.253, 1.352, 8.844], [1.725, 9.89, 9.892], [5.351, 6.584, 9.685], [2.72, 5.62, 6.363], [3.691, 2.593, 13.063], [6.508, 3.459, 11.224], [5.793, 1.795, 9.299], [5.783, 8.401, 11.778], [0.895, 1.263, 12.817], [7.583, 8.795, 6.084], [6.082, 9.27, 6.549], [5.607, 2.164, 10.862], [6.09, 0.842, 13.502], [9.089, 7.684, 9.578], [2.229, 6.995, 5.599], [9.869, 10.308, 10.925], [9.071, 9.065, 6.74], [2.196, 9.582, 5.314], [3.877, 4.056, 13.707], [1.453, 8.596, 7.639], [3.56, 4.339, 5.696], [7.603, 7.739, 10.163], [3.37, 10.364, 7.525], [10.216, 8.046, 10.64], [4.518, 7.212, 8.422], [3.714, 2.834, 6.383], [7.497, 1.363, 14.206], [2.651, 5.498, 15.639], [0.76, 9.267, 11.144], [8.125, 3.416, 11.454], [0.526, 2.05, 11.419], [9.94, 1.336, 10.437], [4.114, 2.479, 11.469], [3.457, 1.497, 5.453], [0.237, 9.747, 21.659], [3.742, 1.973, 21.867], [9.21, 5.494, 18.869], [9.271, 3.345, 15.367], [10.306, 5.978, 15.94], [7.24, 0.501, 23.248], [5.483, 3.67, 19.87], [7.236, 9.746, 21.661], [2.018, 8.303, 15.697], [5.517, 8.205, 16.098], [2.026, 3.3, 20.041], [5.488, 6.907, 23.679], [7.376, 4.634, 19.392], [3.74, 0.499, 23.247], [5.452, 2.147, 18.039], [7.487, 9.761, 19.602], [0.252, 4.372, 19.464], [1.988, 8.338, 22.144], [8.989, 3.091, 22.163], [8.987, 4.465, 23.633], [1.99, 1.651, 23.683], [5.419, 7.677, 18.03], [5.489, 8.337, 22.143], [0.243, 9.206, 19.383], [9.241, 5.115, 14.354], [2.19, 1.898, 18.092], [1.481, 6.69, 16.747], [3.597, 4.61, 19.425], [3.458, 9.794, 19.578], [7.238, 5.757, 23.258], [3.738, 5.758, 23.258], [5.515, 8.835, 19.881], [8.988, 6.906, 23.679], [5.487, 9.712, 23.61], [2.428, 0.962, 16.472], [1.986, 4.465, 23.632], [5.49, 3.089, 22.164], [8.848, 1.05, 16.317], [7.327, 8.773, 17.898], [3.732, 3.358, 17.836], [0.238, 5.757, 23.257], [6.983, 1.055, 18.909], [3.736, 4.497, 21.678], [0.239, 0.501, 23.247], [8.969, 8.431, 20.097], [8.331, 8.457, 15.213], [7.625, 5.883, 15.077], [0.237, 4.499, 21.677], [5.488, 4.466, 23.632], [7.239, 4.499, 21.677], [1.996, 8.412, 20.082], [0.239, 1.976, 21.868], [8.991, 9.71, 23.612], [1.987, 6.907, 23.677], [6.803, 6.165, 18.258], [3.739, 7.221, 21.862], [0.238, 7.22, 21.86], [8.989, 8.336, 22.144], [3.744, 8.93, 17.856], [9.34, 0.225, 19.045], [1.99, 3.09, 22.164], [8.99, 1.649, 23.685], [7.238, 7.22, 21.861], [7.24, 1.975, 21.869], [4.203, 6.318, 18.806], [8.927, 3.185, 19.992], [8.862, 1.972, 18.194], [5.491, 1.65, 23.686], [1.99, 9.712, 23.612], [1.666, 5.462, 18.552], [0.096, 7.998, 17.823], [3.734, 9.746, 21.659], [7.274, 3.318, 17.854], [3.656, 9.778, 15.836], [7.136, 10.009, 16.039], [0.257, 2.795, 18.102], [7.687, 9.801, 11.37], [4.446, 6.586, 13.967], [8.617, 6.989, 17.06], [1.632, 0.236, 19.12], [10.494, 8.847, 14.937], [4.029, 1.143, 19.086], [6.396, 7.527, 13.974], [10.092, 6.328, 12.981], [3.696, 8.292, 12.023], [1.236, 10.208, 12.503], [6.178, 4.446, 13.712], [10.17, 1.295, 13.903]]}, "structure_after_r2SCAN": {"cell_angstrom": [10.5, 10.5, 29.0], "elements": "Si O O O O Si O Si O O O O O O O O Si O O O O Si Si O Si Si Si Si O O O O O O O O O Si O O O Si Si O O O Si O Si Si Si Si O O Si O O O O O O O Si Si O O Si Si O Si O O O O O O O Hf O O O O O O Hf Hf Hf Hf Hf Hf Hf O O Hf Hf Hf Hf Hf Hf Hf Hf Hf Hf O O O O O Hf O O O Hf O O Hf O O O O O O O O O O O O O Hf O O Hf O O O O O Hf O O O O O O Dy Dy O Ag O Dy O Ag O Dy O Ag O Ag O", "tags": "0000011001100101111111111000100010000001101111100111010010010100111111102211121211121211122221211111122122122111212211122212221222112222111221121111111111111111", "positions_angstrom": [[9.438, 1.567, 7.45], [3.667, 6.087, 7.609], [10.252, 8.343, 5.83], [7.912, 2.169, 7.603], [0.241, 3.894, 8.731], [1.035, 6.401, 12.071], [5.409, 0.796, 16.375], [0.986, 3.529, 7.358], [6.335, 0.138, 7.364], [6.82, 6.076, 12.057], [5.875, 9.843, 13.98], [3.45, 8.221, 9.133], [4.907, 9.695, 5.473], [8.47, 3.631, 12.96], [9.073, 8.654, 8.329], [4.735, 1.645, 13.808], [3.331, 5.533, 14.055], [6.125, 0.939, 11.777], [9.018, 4.404, 10.58], [2.198, 2.13, 13.311], [2.191, 5.668, 12.919], [6.338, 7.059, 10.897], [8.972, 1.848, 14.723], [0.944, 5.56, 10.67], [10.228, 5.025, 9.758], [6.342, 1.71, 7.72], [2.511, 9.424, 8.543], [1.383, 8.343, 6.033], [1.62, 7.948, 11.881], [2.467, 2.821, 7.48], [5.47, 8.047, 7.413], [5.261, 2.635, 6.904], [8.498, 1.934, 10.801], [9.355, 0.16, 6.669], [1.267, 4.969, 6.684], [10.402, 2.577, 6.594], [9.43, 6.233, 9.07], [3.481, 10.419, 5.884], [10.253, 1.352, 8.844], [1.73, 9.91, 9.877], [5.36, 6.559, 9.657], [2.72, 5.62, 6.363], [3.698, 2.606, 12.998], [6.522, 3.47, 11.15], [5.769, 1.791, 9.268], [5.798, 8.365, 11.722], [0.935, 1.302, 12.742], [7.583, 8.795, 6.084], [6.082, 9.27, 6.549], [5.601, 2.183, 10.814], [6.071, 0.824, 13.409], [9.108, 7.688, 9.574], [2.229, 6.995, 5.599], [9.894, 10.33, 10.982], [9.071, 9.065, 6.74], [2.196, 9.582, 5.314], [3.98, 4.044, 13.658], [1.453, 8.596, 7.639], [3.56, 4.339, 5.696], [7.617, 7.736, 10.137], [3.37, 10.364, 7.525], [10.23, 8.076, 10.631], [4.518, 7.212, 8.422], [3.714, 2.834, 6.383], [7.474, 1.361, 14.102], [2.71, 5.465, 15.534], [0.792, 9.288, 11.141], [8.129, 3.412, 11.416], [0.566, 2.08, 11.344], [9.95, 1.339, 10.427], [4.109, 2.508, 11.405], [3.457, 1.497, 5.453], [0.248, 9.685, 21.41], [3.753, 1.911, 21.618], [9.228, 5.433, 18.656], [9.291, 3.296, 15.322], [10.367, 5.911, 15.821], [7.252, 0.438, 22.998], [5.498, 3.593, 19.638], [7.247, 9.684, 21.411], [2.06, 8.236, 15.459], [5.572, 8.173, 15.914], [2.043, 3.235, 19.802], [5.499, 6.845, 23.429], [7.388, 4.57, 19.155], [3.751, 0.437, 22.997], [5.465, 2.099, 17.795], [7.513, 9.723, 19.369], [0.274, 4.301, 19.223], [2.0, 8.276, 21.894], [9.0, 3.029, 21.914], [8.998, 4.403, 23.383], [2.001, 1.588, 23.434], [5.44, 7.616, 17.822], [5.5, 8.275, 21.894], [0.261, 9.19, 19.165], [9.284, 5.059, 14.289], [2.213, 1.831, 17.824], [1.529, 6.681, 16.591], [3.609, 4.538, 19.18], [3.473, 9.739, 19.327], [7.249, 5.695, 23.008], [3.749, 5.696, 23.008], [5.526, 8.766, 19.651], [8.999, 6.844, 23.429], [5.498, 9.65, 23.361], [2.459, 0.867, 16.231], [1.998, 4.403, 23.383], [5.501, 3.027, 21.915], [8.888, 0.963, 16.127], [7.354, 8.714, 17.692], [3.743, 3.302, 17.589], [0.249, 5.694, 23.007], [7.002, 0.992, 18.632], [3.748, 4.435, 21.429], [0.251, 0.438, 22.997], [8.986, 8.378, 19.853], [8.358, 8.435, 15.008], [7.69, 5.862, 15.001], [0.249, 4.436, 21.428], [5.499, 4.403, 23.382], [7.25, 4.437, 21.428], [2.008, 8.363, 19.841], [0.25, 1.914, 21.618], [9.003, 9.648, 23.362], [1.998, 6.844, 23.427], [6.83, 6.12, 18.058], [3.75, 7.159, 21.612], [0.249, 7.158, 21.61], [9.0, 8.274, 21.894], [3.75, 8.857, 17.616], [9.35, 0.196, 18.844], [2.002, 3.027, 21.914], [9.001, 1.587, 23.436], [7.249, 7.158, 21.611], [7.252, 1.913, 21.62], [4.214, 6.241, 18.542], [8.94, 3.124, 19.752], [8.882, 1.932, 17.959], [5.503, 1.588, 23.436], [2.001, 9.65, 23.362], [1.688, 5.424, 18.372], [0.132, 7.982, 17.608], [3.745, 9.684, 21.409], [7.284, 3.275, 17.614], [3.705, 9.693, 15.582], [7.165, 9.983, 15.884], [0.286, 2.728, 17.875], [7.718, 9.781, 11.379], [4.508, 6.582, 13.879], [8.654, 6.962, 16.91], [1.656, 0.191, 18.882], [10.517, 8.735, 14.718], [4.046, 1.084, 18.839], [6.466, 7.513, 13.865], [10.168, 6.239, 12.915], [3.712, 8.32, 12.032], [1.344, 10.259, 12.455], [6.244, 4.398, 13.74], [10.163, 1.303, 13.76]]}, "notes_on_the_results": {"known_limit": "Where our DFT code holds a lanthanide's 4f shell in the core, it uses pslibrary's PAW files with an added f projector. That projector was set by agreement with VASP, so a repeat in VASP isn't wholly independent. "}, "run_times": ["melt and quench of 2 cells with the learned potential PET-MAD, 64 runs (160 atoms): 2,062 to 4,887 s each on 4 vCPUs (AMD EPYC, Intel Xeon).", "r²SCAN relaxation in our DFT code, 120 runs (160 atoms): 135 to 909 s each on 16 vCPUs (AMD EPYC, Intel Xeon).", "HSE06 single point in our DFT code, 3 runs (160 atoms): 547 to 818 s each on 16 vCPUs (AMD EPYC)."]}